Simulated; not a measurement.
{"material": "amorphous SiO₂/largely crystalline HfO₂ with an oxide layer of 50% Al and 50% Ta, at 10.9×10¹⁴ cations/cm²", "family": "thinner and thicker dipole layers between amorphous silica and largely crystalline hafnia", "design": {"dopant": "Ta", "codopant": "Al", "share": 50, "cations": 12}, "added_cations_1e14_per_cm2": {"Al": 5.44, "Ta": 5.44}, "method": "Learned potentials made this structure. NEP89 quenched the two films, and PET-MAD relaxed them, and then, with every mass set to 25 u, melted the middle of the stack at 5000 K, held it at 3200 K for 4.5 ps, cooled it to 1400 K in 9 ps and then to 100 K, and relaxed it. r²SCAN at 500 eV (PAW, Γ point, dipole correction) then relaxed it for up to 12 steps, towards 0.12 eV/Å. Atoms tagged 0 stayed where the potentials put them, and those tagged 2 moved as one body. The undoped stacks' and crystalline oxides' values were calculated beforehand in the DFT code, with the same PAW files. A threshold shift is the vacuum step of a blank, which is the same stack with a layer of HfO₂, less this stack's. The blank's layer has as many cations as this one. What HSE06 adds to the blank is taken from a blank with eight. No cell was tested for whether bonds still join the silica to the hafnia.", "check_against_measurements": "At this dose the method failed its check. With La, Al and Y, mean shifts from the blank were 0.37 V off, where predicting no shift gives 0.29, though the three came out in the measured order. From the stack with no layer, which wasn't the check's zero, they were 0.20 V off. The measured values were interpolated or scaled from other doses, and the other elements and quantities are unchecked at this one. Measured with Al alone, in other stacks: +40 mV for each 10¹⁴/cm² (Suarez-Segovia et al., IEEE Electron Device Letters), and +0.12 V for 0.56 nm of its oxide (Zheng et al., IEEE Transactions on Electron Devices, 2022). Measured with Ta alone, in other stacks: about +0.1 V from a cap of unknown dose (Sato et al., VLSI Symposium 2008).", "limits": "There is no silicon channel, gate metal or fixed charge, and the layer was put at the interface by hand. The potentials have no explicit long-range electrostatics. PET-MAD's energies favour large dipoles more than r²SCAN's do, so it probably exaggerates differences between layers. The slab's free faces can set its gap. The melt's height is fixed by an assumed volume for each oxide, which the added thickness mostly repeats.", "note": "This is one small glass. Its step scatters from glass to glass by 0.6 to 1.2 V, depending on the layer, so only the mean of many is a prediction. A state's shares are as the DFT code divides it among the atoms, and another division would give other shares.", "zero_of_the_shifts": "The blank only adds HfO₂ to HfO₂, which should shift nothing, yet its vacuum step lies 0.41 ± 0.05 V from that of the stack with no layer, for an unknown cause. So the zero of these shifts is unsure by about that much, and those from the blank were mostly more negative than the measured ones.", "threshold_shift_of_all_cells_V": {"mean": 0.024, "standard_error": 0.073, "cells": 128, "mean_from_the_stack_with_no_layer": 0.434}, "r2SCAN": {"vacuum_step_hafnia_less_silica_eV": -2.422, "slab_gap_eV": 3.976, "highest_filled_state_shares": {"O": 0.96, "Si": 0.03, "Hf": 0.0, "Ta": 0.0, "Al": 0.0}, "lowest_empty_state_shares": {"O": 0.33, "Si": 0.0, "Hf": 0.08, "Ta": 0.58, "Al": 0.0}, "threshold_shift_V": 0.736, "largest_force_left_eV_per_angstrom": 0.092, "dopants": {"Al": {"effective_coordination_number": 4.12, "oxygen_bond_angstrom": 1.812, "share_of_its_oxygens_on_Si": 0.45, "share_of_its_oxygens_on_Hf": 0.25}, "Ta": {"effective_coordination_number": 4.89, "oxygen_bond_angstrom": 1.941, "share_of_its_oxygens_on_Si": 0.07, "share_of_its_oxygens_on_Hf": 0.7}}, "Si_O_Si_bridges": 42, "oxygens_on_one_Si": 12, "O_O_bonds": 0}, "structure_from_the_learned_potentials": {"cell_angstrom": [10.5, 10.5, 31.0], "elements": "O O O O O Si O Si O O O O Si O Si O Si O Si O O O O Si O Si Si Si O Si O O O Si O Si Si O Si Si O O Si O O Si O Si O O O O O O O Si Si O O O O Si O O O O O O Si O O Si O Hf O O O O Hf Hf O O Hf O O Hf O O Hf O Hf O O O O O Hf O Hf O O O O O O O Hf O O O Hf Hf Hf O O Hf O Hf Hf O O O Hf Hf Hf O O O O O O Hf Hf Hf O O Hf O O O O O O Hf O O O O Ta O O O O Al O O O Ta O Ta Ta O O O O Al O Ta Al O O O O O Al Ta Al O O Al", "tags": "000101110101011001100000000101101110000000101101110011000101111110111101122221211211221121212222121122221221211221121212221111222112111211111212111111111111111111111111111111111111", "positions_angstrom": [[1.98, 3.914, 8.192], [7.871, 2.614, 8.309], [5.545, 5.747, 6.813], [3.795, 7.072, 9.213], [4.013, 0.08, 6.233], [1.943, 1.594, 12.368], [3.765, 4.955, 10.765], [2.091, 6.486, 13.081], [9.98, 6.447, 5.432], [8.517, 6.766, 11.526], [4.756, 4.007, 8.581], [5.127, 0.374, 11.213], [0.583, 4.335, 8.921], [5.415, 8.37, 10.794], [4.389, 9.462, 11.44], [0.914, 9.46, 9.171], [7.845, 2.907, 6.694], [1.113, 2.911, 12.732], [2.077, 10.455, 9.761], [8.814, 4.104, 6.173], [8.344, 1.584, 5.859], [6.611, 7.559, 8.49], [1.002, 4.284, 5.778], [5.262, 9.753, 6.849], [1.362, 9.98, 6.657], [8.335, 0.04, 6.381], [10.143, 5.045, 6.272], [7.829, 1.857, 12.646], [5.351, 8.254, 6.226], [7.466, 4.492, 13.772], [1.534, 0.432, 13.437], [2.798, 0.661, 8.485], [0.574, 5.816, 13.118], [7.599, 9.805, 14.271], [3.534, 1.98, 12.507], [9.176, 7.733, 6.07], [5.084, 4.227, 7.012], [10.095, 8.07, 7.367], [2.203, 3.553, 6.603], [0.196, 9.522, 7.722], [6.27, 3.27, 6.444], [4.989, 9.603, 8.436], [5.013, 1.838, 11.857], [9.394, 0.018, 7.636], [8.337, 2.102, 11.053], [5.099, 4.377, 10.087], [2.123, 1.965, 6.298], [2.806, 6.147, 10.239], [8.645, 4.535, 10.108], [6.283, 5.502, 10.089], [6.756, 10.362, 6.72], [8.835, 9.25, 5.452], [2.522, 6.982, 11.62], [6.046, 4.491, 14.521], [10.26, 2.956, 9.094], [2.582, 0.539, 6.886], [6.294, 7.138, 6.943], [3.07, 9.458, 10.509], [7.734, 7.048, 6.262], [3.87, 9.128, 12.896], [7.075, 4.73, 12.237], [7.672, 5.516, 10.975], [6.038, 9.43, 14.35], [2.916, 5.128, 13.682], [1.616, 1.074, 10.85], [10.331, 5.324, 7.874], [5.371, 2.948, 10.754], [1.326, 5.45, 9.948], [8.708, 2.961, 9.691], [6.221, 1.968, 12.904], [3.7, 4.014, 6.195], [5.171, 8.105, 9.219], [5.318, 7.768, 21.951], [1.836, 7.417, 24.041], [5.333, 0.734, 25.568], [0.085, 1.047, 23.742], [5.332, 3.541, 25.506], [3.175, 5.206, 20.434], [8.836, 2.167, 24.036], [3.272, 3.163, 17.673], [1.554, 3.972, 18.064], [1.833, 0.734, 25.564], [3.723, 3.52, 21.393], [8.726, 4.914, 21.756], [5.337, 8.794, 25.514], [5.337, 7.418, 24.045], [5.31, 10.256, 21.406], [8.97, 10.164, 21.415], [3.586, 10.083, 25.14], [1.762, 7.63, 21.873], [0.087, 10.085, 25.138], [7.084, 7.37, 20.22], [3.585, 1.048, 23.748], [8.836, 5.982, 25.566], [5.331, 5.98, 25.568], [7.09, 8.826, 23.563], [1.802, 6.625, 19.949], [0.085, 6.3, 23.746], [8.842, 1.084, 19.984], [1.451, 9.492, 18.182], [1.834, 5.981, 25.562], [3.585, 6.301, 23.746], [1.832, 3.541, 25.501], [7.085, 6.302, 23.753], [9.106, 6.468, 18.558], [3.579, 3.571, 23.551], [0.083, 4.83, 25.13], [10.492, 7.956, 19.898], [0.085, 8.821, 23.56], [7.121, 2.216, 19.904], [10.493, 3.552, 21.399], [3.581, 4.831, 25.132], [5.334, 2.166, 24.039], [0.26, 5.397, 20.53], [5.15, 5.872, 18.461], [7.087, 10.084, 25.144], [3.234, 9.618, 15.502], [1.834, 2.166, 24.032], [7.057, 9.016, 21.416], [1.839, 8.792, 25.51], [8.834, 3.542, 25.505], [0.08, 3.572, 23.548], [10.352, 8.224, 17.627], [5.168, 6.396, 20.382], [0.234, 9.121, 21.535], [8.789, 2.371, 21.921], [7.083, 3.575, 23.553], [7.086, 1.052, 23.754], [8.837, 8.793, 25.518], [1.867, 2.816, 21.832], [3.931, 4.36, 16.278], [7.084, 4.832, 25.137], [7.501, 10.075, 17.422], [3.56, 9.197, 21.397], [1.849, 10.216, 21.372], [8.84, 0.735, 25.565], [7.108, 3.633, 21.385], [8.886, 7.668, 21.926], [5.36, 2.334, 21.846], [9.117, 4.192, 17.314], [9.256, 10.421, 18.397], [3.594, 8.824, 23.558], [3.942, 10.266, 19.267], [8.837, 7.42, 24.046], [8.493, 8.386, 16.893], [7.913, 0.157, 15.612], [1.203, 6.574, 18.013], [2.948, 1.315, 17.152], [0.274, 4.986, 17.006], [4.193, 2.647, 19.507], [5.436, 4.84, 21.572], [8.317, 8.263, 14.214], [6.023, 8.677, 17.397], [1.203, 4.248, 13.769], [8.341, 3.072, 13.66], [0.44, 9.231, 15.841], [8.444, 5.776, 14.218], [8.884, 6.35, 20.462], [3.588, 7.71, 20.048], [5.458, 0.99, 19.689], [3.054, 9.905, 17.495], [3.588, 7.984, 17.433], [0.143, 8.382, 13.13], [7.478, 4.924, 19.663], [10.07, 6.632, 16.138], [7.891, 5.288, 17.959], [8.161, 0.3, 13.062], [5.195, 7.103, 17.041], [8.354, 7.051, 15.635], [7.084, 6.177, 16.656], [5.887, 0.96, 17.892], [2.366, 7.564, 14.24], [4.776, 6.941, 15.115], [10.29, 2.389, 19.851], [4.44, 5.111, 14.779], [1.346, 9.235, 14.27], [4.451, 8.741, 14.474], [7.03, 10.172, 19.697], [0.826, 4.174, 15.448], [9.357, 7.085, 13.045]]}, "structure_after_r2SCAN": {"cell_angstrom": [10.5, 10.5, 31.0], "elements": "O O O O O Si O Si O O O O Si O Si O Si O Si O O O O Si O Si Si Si O Si O O O Si O Si Si O Si Si O O Si O O Si O Si O O O O O O O Si Si O O O O Si O O O O O O Si O O Si O Hf O O O O Hf Hf O O Hf O O Hf O O Hf O Hf O O O O O Hf O Hf O O O O O O O Hf O O O Hf Hf Hf O O Hf O Hf Hf O O O Hf Hf Hf O O O O O O Hf Hf Hf O O Hf O O O O O O Hf O O O O Ta O O O O Al O O O Ta O Ta Ta O O O O Al O Ta Al O O O O O Al Ta Al O O Al", "tags": "000101110101011001100000000101101110000000101101110011000101111110111101122221211211221121212222121122221221211221121212221111222112111211111212111111111111111111111111111111111111", "positions_angstrom": [[1.98, 3.914, 8.192], [7.871, 2.614, 8.309], [5.545, 5.747, 6.813], [3.81, 7.06, 9.189], [4.013, 0.08, 6.233], [2.042, 1.645, 12.319], [3.798, 4.925, 10.747], [2.294, 6.464, 13.084], [9.98, 6.447, 5.432], [8.663, 6.744, 11.498], [4.756, 4.007, 8.581], [5.134, 0.393, 11.14], [0.583, 4.335, 8.921], [5.392, 8.372, 10.795], [4.385, 9.495, 11.404], [0.914, 9.46, 9.171], [7.845, 2.907, 6.694], [1.215, 2.961, 12.686], [2.073, 10.459, 9.749], [8.814, 4.104, 6.173], [8.344, 1.584, 5.859], [6.611, 7.559, 8.49], [1.002, 4.284, 5.778], [5.262, 9.753, 6.849], [1.362, 9.98, 6.657], [8.335, 0.04, 6.381], [10.143, 5.045, 6.272], [7.929, 1.809, 12.594], [5.351, 8.254, 6.226], [7.654, 4.468, 13.757], [1.659, 0.496, 13.411], [2.798, 0.661, 8.485], [0.773, 5.808, 13.156], [7.773, 9.709, 14.101], [3.632, 2.028, 12.471], [9.176, 7.733, 6.07], [5.084, 4.227, 7.012], [10.095, 8.07, 7.367], [2.203, 3.553, 6.603], [0.196, 9.522, 7.722], [6.27, 3.27, 6.444], [4.989, 9.603, 8.436], [5.106, 1.845, 11.818], [9.394, 0.018, 7.636], [8.385, 2.079, 11.013], [5.154, 4.388, 10.074], [2.123, 1.965, 6.298], [2.845, 6.123, 10.218], [8.664, 4.527, 10.086], [6.32, 5.533, 10.126], [6.756, 10.362, 6.72], [8.835, 9.25, 5.452], [2.652, 6.966, 11.614], [6.256, 4.457, 14.554], [10.26, 2.956, 9.094], [2.582, 0.539, 6.886], [6.294, 7.138, 6.943], [3.05, 9.455, 10.51], [7.734, 7.048, 6.262], [3.858, 9.236, 12.899], [7.184, 4.755, 12.255], [7.742, 5.53, 10.968], [6.235, 9.257, 14.049], [3.122, 5.101, 13.68], [1.658, 1.106, 10.83], [10.331, 5.324, 7.874], [5.499, 2.984, 10.762], [1.348, 5.454, 9.95], [8.718, 2.956, 9.667], [6.321, 1.88, 12.871], [3.7, 4.014, 6.195], [5.172, 8.106, 9.209], [5.676, 7.915, 21.882], [2.188, 7.582, 23.98], [5.686, 0.899, 25.508], [0.438, 1.212, 23.681], [5.685, 3.706, 25.446], [3.522, 5.305, 20.371], [9.189, 2.332, 23.975], [3.549, 3.207, 17.663], [1.843, 3.991, 18.106], [2.186, 0.899, 25.503], [4.077, 3.624, 21.334], [9.066, 5.045, 21.72], [5.69, 8.959, 25.454], [5.689, 7.583, 23.984], [5.673, 10.393, 21.317], [9.332, 10.281, 21.272], [3.939, 10.248, 25.079], [2.09, 7.74, 21.811], [0.44, 10.25, 25.077], [7.449, 7.459, 20.162], [3.938, 1.213, 23.688], [9.188, 6.146, 25.505], [5.683, 6.145, 25.507], [7.442, 8.991, 23.502], [2.145, 6.718, 19.882], [0.438, 6.465, 23.685], [9.168, 1.225, 19.862], [1.761, 9.529, 18.069], [2.186, 6.146, 25.501], [3.938, 6.466, 23.685], [2.184, 3.706, 25.44], [7.437, 6.467, 23.692], [9.499, 6.441, 18.488], [3.931, 3.736, 23.49], [0.435, 4.995, 25.07], [10.822, 8.035, 19.802], [0.438, 8.986, 23.499], [7.405, 2.287, 19.852], [10.844, 3.663, 21.34], [3.934, 4.996, 25.071], [5.687, 2.331, 23.978], [0.628, 5.501, 20.512], [5.527, 5.947, 18.447], [7.439, 10.249, 25.083], [3.548, 9.631, 15.465], [2.187, 2.331, 23.972], [7.424, 9.128, 21.327], [2.191, 8.957, 25.449], [9.187, 3.707, 25.444], [0.433, 3.737, 23.487], [10.745, 8.189, 17.486], [5.486, 6.512, 20.342], [0.581, 9.216, 21.45], [9.125, 2.505, 21.861], [7.436, 3.74, 23.492], [7.438, 1.217, 23.694], [9.19, 8.958, 25.457], [2.215, 2.934, 21.788], [4.187, 4.466, 16.318], [7.436, 4.996, 25.076], [7.843, 10.092, 17.309], [3.917, 9.332, 21.318], [2.189, 10.319, 21.296], [9.193, 0.9, 25.505], [7.44, 3.728, 21.331], [9.248, 7.793, 21.858], [5.712, 2.496, 21.848], [9.409, 4.162, 17.277], [9.529, 10.696, 18.226], [3.947, 8.989, 23.498], [4.26, 10.32, 19.206], [9.189, 7.585, 23.985], [8.871, 8.405, 16.843], [8.004, 0.074, 15.451], [1.564, 6.583, 17.936], [3.258, 1.367, 17.117], [0.566, 4.965, 16.998], [4.527, 2.698, 19.46], [5.779, 4.963, 21.512], [8.598, 8.223, 14.15], [6.373, 8.677, 17.24], [1.408, 4.236, 13.772], [8.459, 3.015, 13.608], [0.775, 9.193, 15.712], [8.68, 5.724, 14.18], [9.231, 6.433, 20.406], [3.918, 7.814, 20.011], [5.794, 1.028, 19.541], [3.376, 9.948, 17.4], [3.939, 8.023, 17.425], [0.417, 8.338, 13.03], [7.844, 4.977, 19.627], [10.388, 6.586, 16.06], [8.227, 5.304, 17.919], [8.319, 0.249, 12.936], [5.509, 7.107, 16.965], [8.671, 7.031, 15.577], [7.421, 6.194, 16.621], [6.196, 0.976, 17.76], [2.65, 7.539, 14.225], [5.026, 6.925, 15.054], [10.621, 2.521, 19.79], [4.661, 5.11, 14.761], [1.632, 9.235, 14.11], [4.633, 8.674, 14.369], [7.358, 10.206, 19.578], [1.135, 4.116, 15.468], [9.597, 7.04, 12.967]]}, "run_times": ["melt and quench of 2 cells with the learned potential PET-MAD, 64 runs (180 atoms): 3,320 to 6,117 s each on 4 vCPUs (AMD EPYC, Intel Xeon).", "r²SCAN relaxation, 128 runs (180 atoms): 128 to 906 s each on 16 vCPUs (AMD EPYC, Intel Xeon).", "HSE06 single point, 4 runs (180 atoms): 454 to 671 s each on 16 vCPUs (AMD EPYC)."]}